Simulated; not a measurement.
{"formula": "PuRe2SiC", "space_group": "Cmcm", "property": "plasma frequency and Fermi velocity", "method": {"name": "r²SCAN", "program": "The DFT code and BoltzTraP2 26.3.1", "known_error": "In our tests on 28 metals, its plasma frequencies missed the measured ones by 13% in the median and were mostly too high, most of all in the magnets Fe and FeSn, at 1.7 and 2.6 times the measured."}, "notes": ["BoltzTraP2 interpolated the bands from 605 irreducible k-points. The sums over the Fermi surface are at 300 K, without spin–orbit coupling. The plasma frequency is Drude's, unscreened. All electrons are taken to have one mean free path λ, which isn't calculated. Correlations that make electrons heavier are left out.", "In reality an actinide's 5f bands are much changed by spin–orbit coupling and by correlation, which are left out, so these figures are only a rough guide wherever those bands reach the Fermi level.", "These are the figures of the magnetic order that is given, and can change much with that order.", "The remaining notes are on the crystal's structure and ground state.", "A partly filled 5f shell has several states in r²SCAN, and a calculation can end in one that is up to 0.1 eV per atom above the lowest, with another gap and another ranking of the magnetic orders. In our tests, r²SCAN's volumes for metals with moments on plutonium ran from 6% too small to 10% too large.", "The ground state's moments on plutonium are the spins alone, without the orbital moments that spin–orbit coupling brings. The real moments on plutonium, and their order, may be quite different, and in many such metals they vanish.", "DFT can miss strong correlation in the 5f bands of plutonium, so the real states at the Fermi level may be quite different.", "r²SCAN can give a metal moments that are too large, or that the real one lacks, and can choose the wrong order."], "values": {"plasma_frequency_eV": 2.37, "rms_fermi_velocity_1e5_m_per_s": 2.32, "resistivity_times_mean_free_path_1e-16_ohm_m2": 23.0, "lowest_plasma_frequency_eV": 1.61, "highest_plasma_frequency_eV": 3.1, "resistivity_times_mean_free_path_along_best_axis_1e-16_ohm_m2": 14.4, "resistivity_times_mean_free_path_along_worst_axis_1e-16_ohm_m2": 44.8}, "structure": {"cell": {"a": 3.939, "b": 10.873, "c": 7.335}, "sites": [["Pu", "4c", 0, 0.459, 0.25], ["Re", "8f", 0, 0.175, 0.0595], ["Si", "4c", 0, 0.7344, 0.25], ["C", "4a", 0, 0, 0]], "relaxed_in": "r²SCAN", "starting_structure": "a calculated one from the Alexandria database"}, "ground_state": {"method": "r²SCAN", "program": "dft", "energy_above_hull_meV_per_atom": 0, "magnetic_order": "antiferromagnetic"}, "notes_on_the_results": {"notes": ["The plasma frequency is 3.10 eV along a, 2.17 along b and 1.61 along c, with a root mean square of 2.37. On their own k-mesh, these sums have 0.63 states per eV and atom at the Fermi level.", "The resistivity times λ is 14.4 × 10⁻¹⁶ Ω m² along a, 25.8 along b and 44.8 along c, with a harmonic mean of 23.0."]}, "run_times": {"this_property": ["r²SCAN single point with band energies, 5 runs (10 atoms, 540 k-points, spin-polarised): from 53 s (bands at 320 k-points) to 3.5 min (bands at 605 k-points) on 16 vCPUs, summing to 8.6 min.", "BoltzTraP2, band interpolation and Boltzmann transport, 3 runs (10 atoms, 18 bands): from 5 s (102 irreducible k-points) to 6 s (605 irreducible k-points) on 4 vCPUs, summing to 16 s.", "Together these used 2.3 vCPU-hours."]}}